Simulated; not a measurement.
{"film": "amorphous Ga–Zn oxide (Ga:Zn = 1:1)", "defect": "one added H", "series": "Added H atoms in amorphous Ga–Zn oxide (Ga:Zn = 1:1), from site to site", "method": "Plane-wave PAW DFT in our DFT code, at the one k-point (¼, ¼, ¼) and at the film's own fixed lattice. r²SCAN found the structures, with the middle of a smooth cutoff at 330 eV in the searches and then at 540 eV. HSE06, DD-PBE0 and HISS are single points at those structures, at 510 eV. DD-PBE0 has 1/ε∞ = 0.306 of exact exchange, by the film's calculated ε∞, and HISS is a double range-separated hybrid. An even number of electrons was relaxed without spin, and then tested for a lower magnetic state in r²SCAN, but in the hybrids only at saddles with a narrow gap. \"HSE06, relaxed\" is no single point, but has each structure converged again in HSE06. At each charge DFT relaxed starting structures about the site, and for a full shell that stayed there a learned potential proposed more. The lowest form at the site was taken, which needn't be the lowest in the cell. Where hops were searched, it then settled, step by step, into any lower minimum that it reaches with its electrons kept, either over less than 0.2 eV or, if that minimum is no hop away, by a way no higher than its lowest hop. Values are for the settled form unless they say otherwise. H was searched throughout one sphere, of radius 3.5 Å about an O, so its forms lie at different places. At +1 it's a hydroxyl. At −1 it was searched as H⁻ on metal, and separately as a hydroxyl beside two electrons that metals trap within 4.2 Å of the H, and a level takes the lower of those in each method unless it says otherwise. That second search mostly began by drawing two metals together as the O between them made way. It had no learned potential, hops or settling, so how fast its form arises is unknown, and charge 0 wasn't started from it. A hop moves an O or H by over 1.5 Å to another site, or changes what an H is bonded to. It keeps any trapped electrons at every minimum and saddle on its way, and in r²SCAN has a barrier back of at least 0.15 eV. Its barrier is r²SCAN's highest saddle over the start, with no zero-point energy or correction for images. Where it has several, those within 0.1 eV of that one were tested too, and some lower ones, as where its prefactor is large. Its rate adds the waiting time over any of them that lengthens the wait by a quarter or more in some method. An untested one may still be the slowest. A rate is along that one way, and counts no time in any minimum but the start. A hop's end may fall further. A single hop may be undone, so these aren't the activation energies of diffusion. Climbing-image nudged elastic bands (NEBs) ran towards the likeliest neighbouring minima. A saddle was sought at each hump, and any that converged was relaxed down both sides, until saddles, or NEBs with no hump, joined the two ends, or a few rounds had run. The lowest hops found are given, with each sort of end in turn. Rates are from harmonic transition-state theory with quantum modes and no thermal expansion, times Skodje and Truhlar's tunnelling factor for a parabolic barrier. A prefactor is one saddle's rate divided by exp(−barrier/kT), so it includes the zero-point energy, which the barrier leaves out. Every method's rate has r²SCAN's prefactor, in which any other mode within 15 cm⁻¹ of zero counts as 15. The modes are the whole cell's, at the lower cutoff. Structures and charges are r²SCAN's. In, Ga and Zn count as bonded to O within 2.65, 2.35 and 2.5 Å, and to H within 2.45, 2.2 and 2.25. A bond to O is broken or made if it passes that by 0.15 Å on both sides. Coordinates are in Å from the O, the vacant site, the H or the middle of two H.", "film's_making": "The film is modelled by 8 cubic, periodic and stoichiometric cells of 162 atoms, with no surface and no hydrogen of their own. A learned potential cooled each from a melt, at 10 K/ps from 1,900 to 700 K, at no pressure. r²SCAN relaxed the cells to zero pressure, though a cube keeps a shear stress of about 1 GPa, and aged them: it put a vacancy (neutral, and +2) or a proton at each O, or a hydride beside each metal atom, relaxed, undid that and relaxed again, and kept any form that was over 0.04 eV lower with no O–O or metal–metal bond. A wider search can still find lower ones. A sputtered or ALD film isn't made so, and its structure may differ.", "known_errors": "At 34 sites r²SCAN's search was repeated with twice the effort and another seed. Of their 50 lowest barriers, 37 stayed within 0.05 eV. The rest moved by a median of 24%, and three several-fold, mostly as the defect began in another form. At the full cutoff and with opposite finite differences, 12 hops' r²SCAN prefactors moved by 0.08 of a decade (root mean square; 20%), but the harmonic approximation itself wasn't tested. Converged again in cells eight times as large, in r²SCAN at the lower cutoff, 61 barriers moved by 0.10 eV (root mean square; 12% of their mean), and most where the defect rearranges the film widely. Nine more had saddles whose filled level lay over r²SCAN's conduction edge or within 0.3 eV of it, and at least four of those ionised. Even with their electrons kept at the defect, the nine fell by 25% on average (17% in HSE06 at those structures), and two by over 75%. At the same structures, 31 r²SCAN barriers differed in VASP by 0.05 eV (root mean square; 6%). Against the RPA at the same structures, 36 barriers of defects with H were on average 12% lower in r²SCAN, and 7 to 8% in HSE06 and DD-PBE0, while HISS's scattered by 12%. For 24 of bare vacancies, the root mean square difference was 5% in HSE06 and DD-PBE0, 10% in r²SCAN and 14% in HISS. ", "lab_check": "We found no measurement of single hops in a film, or of H⁻'s, so only H⁺'s long-range diffusion was tested. For H⁺ in crystalline In₂O₃, HSE06's diffusivity at 450 °C was 6 times the measured one, within our bar of 30 times, but its activation energy was 44% (0.21 eV) too high, which misses our bar of 25%. In amorphous InGaZnO₄, HSE06's diffusivity (a geometric mean of eight cells) was off from four measured ones by a factor of 12 (from the logarithms' root mean square), within the bar of 30, being about 12 times too low at 100 °C and 19 times too high at 400. Its activation energy was 54% (0.44 eV) over the slope through those four, which misses the bar of 25%, and the other methods' were 46 to 68% over. The search was widened after the first comparison, in which HSE06 had a factor of 14 and 61%. The four are from one study, by way of a later paper's figure, of films rich in H whose ratio we took to be 1:1:1, and don't lie on one line: deuterium's slope up to 200 °C is 0.89 eV, and H's from 300 °C is 1.29. In crystalline ZnO, where we set no bar as measured slopes disagree, HSE06's diffusivity at 300 °C was about 85 times two measured ones, which traps may lower. Models of films' anneals and transistors' drift that were built on like calculations have missed their tests against measurements.", "cell": {"atoms": "Ga36 Zn36 O90", "side_Å": 12.7, "film's_density_g/cm³": 5.17}, "site": "cell 5, site 101, an O that was chosen at random, apart from its cell's others", "charges": [{"charge": "+1", "start": {"hydrogen_is": "a hydroxyl", "hydrogen": [{"nearest_O_Å": 0.966, "next_O_Å": 2.5, "between_those_O_Å": 3.19, "nearest_O's_metals": "Ga at 1.87 Å (4 O), Zn at 2.00 Å (4 O)", "Bader_charge_e": 0.6}]}, "search": "34 relaxations at neighbouring places, 42 NEBs and 44 saddles, after pooling with another search in this cell", "hops": [{"hop": "the proton moves to another O", "saddles_on_the_way": 2, "H_moves_Å": [1.08], "film's_change": {"furthest_move": "Zn by 1.71 Å", "move_over_0.5_Å": "3 Zn, 1 Ga and 3 O", "bonds_broken": "1 Ga–O and 5 Zn–O", "bonds_made": "1 Ga–O and 3 Zn–O"}, "saddle": {"its_unstable_mode_moves_most": "H", "hydrogen": [{"nearest_O_Å": 1.143, "next_O_Å": 1.37, "between_those_O_Å": 2.48, "nearest_O's_metals": "Ga at 1.92 Å (4 O), Zn at 2.03 Å (3 O), Zn at 2.13 Å (4 O)", "Bader_charge_e": 0.63}], "atoms_within_3.5_Å_of_the_moving_H_xyz": "H 0.00 0.00 0.00; O -0.91 -0.45 -0.51; O 1.05 0.14 0.87; Ga -0.85 -1.97 0.66; Ga 2.76 0.11 0.18; Zn -2.64 0.52 -0.96; Zn 1.05 1.63 2.11; Zn -0.76 -1.17 -2.51; O -0.54 -1.81 2.48; O 0.40 -3.21 0.23; O 2.79 1.16 -1.33; O 1.02 -1.24 -3.07", "imaginary_wavenumber_cm⁻¹": 665}, "end": {"hydrogen_is": "a hydroxyl", "hydrogen": [{"nearest_O_Å": 0.983, "next_O_Å": 1.96, "between_those_O_Å": 2.91, "nearest_O's_metals": "Ga at 1.89 Å (4 O), Zn at 1.99 Å (4 O)", "Bader_charge_e": 0.61}]}, "end_over_the_start_eV": {"r²SCAN": 0.28, "HSE06": 0.27, "DD-PBE0": 0.3, "HISS": 0.32, "HSE06, relaxed": 0.27}, "barrier_eV": {"r²SCAN": 0.75, "HSE06": 0.78, "DD-PBE0": 0.87, "HISS": 0.96, "HSE06, relaxed": 0.78}, "barrier's_range_across_methods": {"eV": 0.21, "percent_of_their_mean": 26}, "zero-point_change_eV": -0.16, "other_saddles_that_slow_it": [{"over_r²SCAN's_highest_eV": {"r²SCAN": -0.27, "HSE06": -0.24, "DD-PBE0": -0.29, "HISS": -0.34}, "imaginary_wavenumber_cm⁻¹": 45, "zero-point_change_eV": -0.02, "prefactor_THz": {"100 °C": 43.0, "250 °C": 42.0, "400 °C": 42.0}}], "rates": {"100 °C": {"prefactor_THz": 6600.0, "log10_of_the_rate_per_second": {"r²SCAN": 5.7, "HSE06": 5.2, "DD-PBE0": 4.1, "HISS": 2.8, "HSE06, relaxed": 5.2}, "range_in_decades": 2.9, "H's_rate_over_D's": 3.7}, "250 °C": {"prefactor_THz": 1800.0, "log10_of_the_rate_per_second": {"r²SCAN": 8.0, "HSE06": 7.6, "DD-PBE0": 6.9, "HISS": 6.0, "HSE06, relaxed": 7.6}, "range_in_decades": 2.0, "H's_rate_over_D's": 2.5}, "400 °C": {"prefactor_THz": 940.0, "log10_of_the_rate_per_second": {"r²SCAN": 9.3, "HSE06": 9.0, "DD-PBE0": 8.4, "HISS": 7.7, "HSE06, relaxed": 9.0}, "range_in_decades": 1.5, "H's_rate_over_D's": 2.0}}, "notes": ["Its rates, and H's over D's (in r²SCAN), count the other saddle given too, while the barrier and the prefactor beside them are those of r²SCAN's highest alone. A height over it is from single points at both saddles, as the search left them, with spin tested only at a narrow gap. Relaxed HSE06 takes HSE06's."]}, {"hop": "the proton moves to another O", "saddles_on_the_way": 2, "H_moves_Å": [2.75], "film's_change": {"furthest_move": "Zn by 1.63 Å", "move_over_0.5_Å": "2 Zn, 1 Ga and 3 O", "bonds_broken": "1 Ga–O and 4 Zn–O", "bonds_made": "2 Ga–O and 2 Zn–O"}, "saddle": {"its_unstable_mode_moves_most": "H", "hydrogen": [{"nearest_O_Å": 1.216, "next_O_Å": 1.29, "between_those_O_Å": 2.47, "nearest_O's_metals": "Ga at 1.94 Å (5 O), Zn at 1.99 Å (5 O), Zn at 2.04 Å (4 O)", "Bader_charge_e": 0.62}], "atoms_within_3.5_Å_of_the_moving_H_xyz": "H 0.00 0.00 0.00; O 0.64 -0.27 -1.00; O -0.98 0.34 0.77; Zn -1.28 -0.38 -1.50; Ga -0.99 -0.96 2.12; Zn 1.99 1.26 -1.13; O -1.74 -2.07 -0.70; O 0.30 -2.22 1.85; Zn -2.57 1.45 0.49; Ga 1.62 -1.68 -1.89; O -1.42 1.40 -2.27; O 2.42 2.11 0.54", "imaginary_wavenumber_cm⁻¹": 1172}, "end": {"hydrogen_is": "a hydroxyl", "hydrogen": [{"nearest_O_Å": 0.977, "next_O_Å": 2.31, "between_those_O_Å": 3.25, "nearest_O's_metals": "Ga at 1.93 Å (5 O), Zn at 2.02 Å (4 O), Zn at 2.19 Å (4 O)", "Bader_charge_e": 0.6}]}, "end_over_the_start_eV": {"r²SCAN": 0.42, "HSE06": 0.46, "DD-PBE0": 0.48, "HISS": 0.49, "HSE06, relaxed": 0.46}, "barrier_eV": {"r²SCAN": 1.22, "HSE06": 1.32, "DD-PBE0": 1.4, "HISS": 1.54, "HSE06, relaxed": 1.32}, "barrier's_range_across_methods": {"eV": 0.32, "percent_of_their_mean": 23}, "zero-point_change_eV": -0.17, "rates": {"100 °C": {"prefactor_THz": 42000.0, "log10_of_the_rate_per_second": {"r²SCAN": 0.1, "HSE06": -1.2, "DD-PBE0": -2.3, "HISS": -4.2, "HSE06, relaxed": -1.2}, "range_in_decades": 4.3, "H's_rate_over_D's": 6.8}, "250 °C": {"prefactor_THz": 7000.0, "log10_of_the_rate_per_second": {"r²SCAN": 4.1, "HSE06": 3.1, "DD-PBE0": 2.3, "HISS": 1.0, "HSE06, relaxed": 3.1}, "range_in_decades": 3.1, "H's_rate_over_D's": 3.6}, "400 °C": {"prefactor_THz": 3000.0, "log10_of_the_rate_per_second": {"r²SCAN": 6.3, "HSE06": 5.6, "DD-PBE0": 5.0, "HISS": 3.9, "HSE06, relaxed": 5.6}, "range_in_decades": 2.4, "H's_rate_over_D's": 2.7}}, "notes": ["Its prefactor is unusually large, as the modes are much softer at the saddle. The harmonic rate may be too high, or another of its saddles may limit it."]}, {"hop": "the proton moves to another O", "saddles_on_the_way": 2, "H_moves_Å": [2.52], "film's_change": {"furthest_move": "Zn by 1.58 Å", "move_over_0.5_Å": "2 Zn, 1 Ga and 2 O", "bonds_broken": "2 Ga–O and 5 Zn–O", "bonds_made": "2 Ga–O and 3 Zn–O"}, "saddle": {"its_unstable_mode_moves_most": "O", "hydrogen": [{"nearest_O_Å": 1.061, "next_O_Å": 1.5, "between_those_O_Å": 2.52, "nearest_O's_metals": "Ga at 1.88 Å (4 O), Zn at 2.04 Å (4 O), Zn at 2.06 Å (5 O)", "Bader_charge_e": 0.62}], "moving_O's_metals": "Ga at 1.83 Å (4 O), Zn at 1.90 Å (3 O)", "atoms_within_3.5_Å_of_the_moving_O_xyz": "O 0.00 0.00 0.00; H -0.85 0.22 1.22; Ga 0.47 -1.63 0.67; Zn -1.32 0.82 -1.10; O -1.63 0.08 1.93; O -1.31 -2.46 0.59; Zn -2.69 -1.10 0.65; O -2.70 -0.54 -1.26; O 0.73 -1.53 2.55; Zn 0.41 -1.05 -2.86; O -1.26 2.73 -1.14; O 1.76 -2.87 0.34; O 2.95 0.16 1.74", "imaginary_wavenumber_cm⁻¹": 93}, "end": {"hydrogen_is": "a hydroxyl", "hydrogen": [{"nearest_O_Å": 0.972, "next_O_Å": 2.31, "between_those_O_Å": 3.05, "nearest_O's_metals": "Ga at 1.90 Å (4 O), Zn at 2.08 Å (4 O), Zn at 2.15 Å (5 O)", "Bader_charge_e": 0.6}]}, "end_over_the_start_eV": {"r²SCAN": 0.88, "HSE06": 0.91, "DD-PBE0": 0.91, "HISS": 0.9, "HSE06, relaxed": 0.9}, "barrier_eV": {"r²SCAN": 1.26, "HSE06": 1.31, "DD-PBE0": 1.35, "HISS": 1.42, "HSE06, relaxed": 1.3}, "barrier's_range_across_methods": {"eV": 0.16, "percent_of_their_mean": 12}, "zero-point_change_eV": -0.07, "rates": {"100 °C": {"prefactor_THz": 290.0, "log10_of_the_rate_per_second": {"r²SCAN": -2.5, "HSE06": -3.2, "DD-PBE0": -3.8, "HISS": -4.7, "HSE06, relaxed": -3.2}, "range_in_decades": 2.2, "H's_rate_over_D's": 1.6}, "250 °C": {"prefactor_THz": 180.0, "log10_of_the_rate_per_second": {"r²SCAN": 2.1, "HSE06": 1.7, "DD-PBE0": 1.2, "HISS": 0.6, "HSE06, relaxed": 1.7}, "range_in_decades": 1.6, "H's_rate_over_D's": 1.5}, "400 °C": {"prefactor_THz": 130.0, "log10_of_the_rate_per_second": {"r²SCAN": 4.7, "HSE06": 4.3, "DD-PBE0": 4.0, "HISS": 3.5, "HSE06, relaxed": 4.3}, "range_in_decades": 1.2, "H's_rate_over_D's": 1.4}}}, {"hop": "the proton moves to another O", "saddles_on_the_way": 2, "at_the_highest": "a rearrangement on the way", "H_moves_Å": [3.03], "film's_change": {"furthest_move": "Zn by 1.67 Å", "move_over_0.5_Å": "3 Zn, 2 Ga and 2 O", "bonds_broken": "2 Ga–O and 5 Zn–O", "bonds_made": "2 Ga–O and 3 Zn–O"}, "saddle": {"its_unstable_mode_moves_most": "Ga", "hydrogen": [{"nearest_O_Å": 0.979, "next_O_Å": 1.9, "between_those_O_Å": 2.66, "nearest_O's_metals": "Ga at 1.95 Å (4 O), Zn at 2.15 Å (4 O), Zn at 2.19 Å (3 O)", "Bader_charge_e": 0.59}], "atoms_within_3.5_Å_of_the_moving_H_xyz": "H 0.00 0.00 0.00; O 0.71 0.67 0.04; O -0.56 -1.34 1.22; Ga 1.46 -0.34 1.53; O -2.03 0.55 -0.51; Zn -0.93 2.04 -0.44; Zn 1.21 0.05 -1.96; O 0.51 -1.72 -1.61; Zn -2.00 -0.01 1.43; Zn -1.17 -2.10 -0.83; O -0.99 1.07 2.64; O 2.47 -1.76 1.03", "imaginary_wavenumber_cm⁻¹": 120}, "end": {"hydrogen_is": "a hydroxyl", "hydrogen": [{"nearest_O_Å": 0.979, "next_O_Å": 2.0, "between_those_O_Å": 2.88, "nearest_O's_metals": "Ga at 1.90 Å (4 O), Zn at 1.99 Å (4 O), Zn at 2.19 Å (4 O)", "Bader_charge_e": 0.61}]}, "end_over_the_start_eV": {"r²SCAN": 0.51, "HSE06": 0.49, "DD-PBE0": 0.52, "HISS": 0.49, "HSE06, relaxed": 0.5}, "barrier_eV": {"r²SCAN": 1.26, "HSE06": 1.31, "DD-PBE0": 1.34, "HISS": 1.39, "HSE06, relaxed": 1.31}, "barrier's_range_across_methods": {"eV": 0.13, "percent_of_their_mean": 10}, "zero-point_change_eV": -0.01, "rates": {"100 °C": {"prefactor_THz": 47.0, "log10_of_the_rate_per_second": {"r²SCAN": -3.4, "HSE06": -4.0, "DD-PBE0": -4.4, "HISS": -5.1, "HSE06, relaxed": -4.0}, "range_in_decades": 1.7, "H's_rate_over_D's": 0.9}, "250 °C": {"prefactor_THz": 51.0, "log10_of_the_rate_per_second": {"r²SCAN": 1.6, "HSE06": 1.1, "DD-PBE0": 0.8, "HISS": 0.3, "HSE06, relaxed": 1.1}, "range_in_decades": 1.2, "H's_rate_over_D's": 1.0}, "400 °C": {"prefactor_THz": 52.0, "log10_of_the_rate_per_second": {"r²SCAN": 4.3, "HSE06": 3.9, "DD-PBE0": 3.7, "HISS": 3.3, "HSE06, relaxed": 3.9}, "range_in_decades": 1.0, "H's_rate_over_D's": 1.0}}}]}, {"charge": "−1", "start": {"hydrogen_is": "H on metal", "hydrogen": [{"nearest_O_Å": 2.592, "its_metals": "Zn at 1.64 Å (3 O), Zn at 1.64 Å (3 O)", "Bader_charge_e": -0.44}]}, "search": "43 relaxations at neighbouring places, 29 NEBs and 36 saddles", "ionising": "It can give electrons to the conduction band, as it becomes a hydroxyl. In r²SCAN the lowest such way found has its top 1.72 eV over the start. That is only an upper bound, and has no rate, since the band lies well over its true edge at this k-point.", "hops": [{"hop": "H moves among the metals", "saddles_on_the_way": 3, "H_moves_Å": [3.04], "film's_change": {"furthest_move": "Zn by 1.37 Å", "move_over_0.5_Å": "3 Zn and 1 O", "bonds_broken": "2 Zn–O", "bonds_made": "2 Zn–O"}, "saddle": {"its_unstable_mode_moves_most": "H", "hydrogen": [{"nearest_O_Å": 2.445, "its_metals": "Zn at 1.57 Å (3 O), Zn at 2.12 Å (3 O)", "Bader_charge_e": -0.4}], "atoms_within_3.5_Å_of_the_moving_H_xyz": "H 0.00 0.00 0.00; Zn 1.47 0.53 -0.14; Zn -0.88 -1.57 1.13; O -2.20 -1.04 -0.20; O 0.52 1.66 1.85; O 0.35 -2.78 0.39; O 2.68 -1.05 -0.14; O -0.19 -1.44 -2.61; Ga -3.05 0.39 0.55; Ga 0.01 -2.86 -1.46; Zn -0.77 0.66 3.05; O -2.58 2.00 -0.12; O 0.04 3.15 -1.04; Ga 0.23 3.22 0.82; Zn -1.76 -0.39 -2.85; O 2.72 1.86 -0.83; Ga -1.62 2.61 -1.54", "imaginary_wavenumber_cm⁻¹": 88}, "end": {"hydrogen_is": "H on metal", "hydrogen": [{"nearest_O_Å": 2.36, "its_metals": "Zn at 1.72 Å (4 O), Zn at 1.73 Å (3 O)", "Bader_charge_e": -0.45}]}, "end_over_the_start_eV": {"r²SCAN": 0.56, "HSE06": 0.58, "DD-PBE0": 0.59, "HISS": 0.63}, "barrier_eV": {"r²SCAN": 0.78, "HSE06": 0.83, "DD-PBE0": 0.88, "HISS": 0.93, "HSE06, relaxed": 0.83}, "barrier's_range_across_methods": {"eV": 0.15, "percent_of_their_mean": 18}, "zero-point_change_eV": -0.06, "other_saddles_that_slow_it": [{"over_r²SCAN's_highest_eV": {"r²SCAN": -0.06, "HSE06": -0.06, "DD-PBE0": -0.06, "HISS": -0.02}, "imaginary_wavenumber_cm⁻¹": 77, "zero-point_change_eV": -0.07, "prefactor_THz": {"100 °C": 57.0, "250 °C": 38.0, "400 °C": 31.0}}], "rates": {"100 °C": {"prefactor_THz": 69.0, "log10_of_the_rate_per_second": {"r²SCAN": 3.2, "HSE06": 2.6, "DD-PBE0": 1.9, "HISS": 1.0, "HSE06, relaxed": 2.6}, "range_in_decades": 2.2, "H's_rate_over_D's": 1.2}, "250 °C": {"prefactor_THz": 51.0, "log10_of_the_rate_per_second": {"r²SCAN": 6.0, "HSE06": 5.6, "DD-PBE0": 5.1, "HISS": 4.4, "HSE06, relaxed": 5.6}, "range_in_decades": 1.6, "H's_rate_over_D's": 1.1}, "400 °C": {"prefactor_THz": 45.0, "log10_of_the_rate_per_second": {"r²SCAN": 7.6, "HSE06": 7.3, "DD-PBE0": 6.9, "HISS": 6.3, "HSE06, relaxed": 7.3}, "range_in_decades": 1.3, "H's_rate_over_D's": 1.1}}, "notes": ["At the end, relaxing in HSE06 led to another structure, with a move of 0.7 Å, so that has no value.", "Its rates, and H's over D's (in r²SCAN), count the other saddle given too, while the barrier and the prefactor beside them are those of r²SCAN's highest alone. A height over it is from single points at both saddles, as the search left them, with spin tested only at a narrow gap. Relaxed HSE06 takes HSE06's."]}, {"hop": "from H on metal to a hydroxyl", "saddles_on_the_way": 1, "H_moves_Å": [2.17], "film's_change": {"furthest_move": "Zn by 0.50 Å", "bonds_broken": "1 Zn–O"}, "saddle": {"its_unstable_mode_moves_most": "H", "hydrogen": [{"nearest_O_Å": 1.279, "next_O_Å": 2.53, "between_those_O_Å": 2.99, "nearest_O's_metals": "Ga at 1.88 Å (4 O), Ga at 1.93 Å (4 O), Zn at 2.19 Å (4 O)", "Bader_charge_e": 0.15}], "atoms_within_3.5_Å_of_the_moving_H_xyz": "H 0.00 0.00 0.00; O -0.25 1.24 0.17; Zn 1.16 -1.22 0.88; Zn -0.65 -1.61 -0.79; Ga -2.03 0.88 -0.34; Ga -0.04 1.32 2.08; O 2.51 0.12 0.30; O -1.91 -0.22 -1.79; Zn 0.77 2.33 -1.43; O 0.31 -0.41 2.80; O -2.87 0.16 1.10; O 1.91 1.11 -2.47; Ga 3.06 0.08 -1.44; O 1.56 2.20 2.21", "imaginary_wavenumber_cm⁻¹": 1144}, "end": {"hydrogen_is": "a hydroxyl", "hydrogen": [{"nearest_O_Å": 0.999, "next_O_Å": 1.77, "between_those_O_Å": 2.72, "nearest_O's_metals": "Ga at 1.90 Å (4 O), Ga at 1.96 Å (4 O)", "Bader_charge_e": 0.62}], "trapped_electrons": {"of_the_highest_filled_level": "Zn with 2 O has 25% (and gains 0.62 e), Zn with 3 O has 21% (and gains 0.49 e)", "closest_of_those_metals": "Zn–Zn at 2.39 Å, against 5.18 in the perfect film"}}, "end_over_the_start_eV": {"r²SCAN": 0.9, "HSE06": 0.89, "DD-PBE0": 0.98, "HISS": 1.12, "HSE06, relaxed": 0.89}, "barrier_eV": {"r²SCAN": 1.2, "HSE06": 1.25, "DD-PBE0": 1.34, "HISS": 1.49, "HSE06, relaxed": 1.25}, "barrier's_range_across_methods": {"eV": 0.3, "percent_of_their_mean": 23}, "zero-point_change_eV": -0.07, "rates": {"100 °C": {"prefactor_THz": 460.0, "log10_of_the_rate_per_second": {"r²SCAN": -1.5, "HSE06": -2.2, "DD-PBE0": -3.4, "HISS": -5.5, "HSE06, relaxed": -2.2}, "range_in_decades": 4.0, "H's_rate_over_D's": 3.1}, "250 °C": {"prefactor_THz": 190.0, "log10_of_the_rate_per_second": {"r²SCAN": 2.8, "HSE06": 2.2, "DD-PBE0": 1.4, "HISS": -0.1, "HSE06, relaxed": 2.2}, "range_in_decades": 2.9, "H's_rate_over_D's": 2.1}, "400 °C": {"prefactor_THz": 130.0, "log10_of_the_rate_per_second": {"r²SCAN": 5.2, "HSE06": 4.8, "DD-PBE0": 4.1, "HISS": 3.0, "HSE06, relaxed": 4.8}, "range_in_decades": 2.2, "H's_rate_over_D's": 1.8}}}]}], "note_on_the_runs": "A run of rough relaxations has up to four, with the time of all and the steps of the longest.", "run_times": ["rough r²SCAN relaxations of a search, in our DFT code, 22 runs (163 atoms): 126 to 3,431 s each on 4 vCPUs (AMD EPYC, Intel Xeon).", "rough r²SCAN bands, with their saddles and descents, in our DFT code, 71 runs (163 atoms): 143 to 4,711 s each on 4 vCPUs (AMD EPYC, Intel Xeon).", "a rough r²SCAN saddle and its descents, in our DFT code (163 atoms): 473 s on 4 vCPUs (Intel Xeon).", "r²SCAN saddle search and single point, in our DFT code, 7 runs (163 atoms): 234 to 615 s each on 8 vCPUs (AMD EPYC, AMD EPYC 9755, Intel Xeon).", "single points in HSE06, DD-PBE0, HISS, with the search for lower states, in our DFT code, 12 runs (163 atoms): 37 to 63 s each on one H100.", "HSE06 saddle search and single point, in our DFT code, 6 runs (163 atoms): 23 to 29 s each on one H100.", "r²SCAN relaxation and single point, in our DFT code, 6 runs (163 atoms): 173 to 250 s each on 8 vCPUs (AMD EPYC, AMD EPYC 9755, Intel Xeon).", "HSE06 relaxation and single point, in our DFT code, 6 runs (163 atoms): 21 to 28 s each on one H100.", "the whole cell's rough r²SCAN force constants, by finite differences, in our DFT code, 10 runs (163 atoms): 156 to 220 s each on one H100.", "single points in r²SCAN, HSE06, DD-PBE0, HISS, with the search for lower states, in our DFT code, 4 runs (163 atoms): 38 to 53 s each on one H100."]}